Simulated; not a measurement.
{"formula": "Ag2Sc2SnS6", "space_group": "C2/m", "property": "large polarons", "method": {"name": "r²SCAN, by Fröhlich's model and Feynman's solution of it, from the band masses, the Born charges and the vibrations at Γ", "program": "dft", "known_error": "In our tests on six simple semiconductors and halides, the electrons' coupling lay within 20% of the value that follows from measurements in five (listed by Devreese, arXiv:cond-mat/0004497) and was half of it in CuCl (whose measured phonon we took from memory), and holes, edges of d or f bands and compounds of Pb, Bi or Po weren't tested."}, "notes": ["Spin–orbit coupling is left out. Where an edge is made of the levels of Sn, other than s levels, it can change that carrier's mass severalfold, and the other values change with the mass.", "Masses are in electron masses, at the polar phonons' energy from each band edge, and α is the Fröhlich coupling. The model leaves out short-range forces, which can trap a carrier whatever its α.", "Here k is in the reciprocal vectors of the cell that is given.", "The remaining notes are on the crystal's structure and ground state.", "r²SCAN puts Cu's and Ag's filled d levels too high, so such a compound's gap is typically 0.6 to 1.1 eV too narrow, and can close."], "caution": "Some of these results are doubtful; see the notes after them.", "values": {"electron_frohlich_coupling": null, "electron_polaron_binding_meV": null, "electron_polaron_mass_m_e": null, "hole_frohlich_coupling": null, "hole_polaron_binding_meV": null, "hole_polaron_mass_m_e": null, "mean_longitudinal_polar_phonon_meV": null}, "structure": {"cell": {"a": 6.446, "b": 11.225, "c": 6.67, "beta": 102.64}, "sites": [["Ag", "4g", 0, 0.1522, 0], ["Sc", "4h", 0, 0.3336, 0.5], ["Sn", "2c", 0, 0, 0.5], ["S", "4i", 0.2766, 0, 0.2798], ["S", "8j", 0.2142, 0.1662, 0.7221]], "relaxed_in": "r²SCAN", "starting_structure": "a calculated one from the Alexandria database"}, "ground_state": {"method": "r²SCAN", "program": "dft", "energy_above_hull_meV_per_atom": 34, "magnetic_order": "none"}, "notes_on_the_results": {"notes": ["A polar vibration is so soft that the coupling depends on small errors in the forces. The lowest polar one lies at 12 cm⁻¹, and its kinetic energy is 65% Ag and 20% S. Adding (2.5 meV)² to the square of each vibration's energy changes the coupling by more than our limit of 8%.", "ε∞ is 7.83 and ε₀ is too large to be sure of, and 1/ε∞ − 1/ε₀, as a mean over directions, is 0.100. The longitudinal polar modes that screen most lie between 2 and 44 meV. One mean stands for them only roughly. Of all this, only ε∞ counts as a value.", "Electrons, at a point near k = (0.63, 0, −0.45): the conductivity mass is 0.69, and α uses ⟨√m⟩² = 0.77. Summed over the polar modes, α is 3.11, and with a mean phonon of 15 meV the length √(ħ/2mω) is 17.9 Å. The polaron is bound by 49.8 meV, and its mass is 1.5. With the band's anisotropy, the coupling is taken to add to the polaron's mass as α = 3.47 would in a round band. By direction and band, the masses run from about 0.48 to 2.3 or more, so one mass stands for them only roughly. At 0.34 Å⁻¹ from this edge the band is still within 0.04 eV of it, where even the heaviest fitted mass would put it 0.20 eV away. So the band is flatter along that way than the model takes it to be, or has another valley there, and these carriers' values are rough. None of these numbers for the electrons counts as a value, since they rest on that soft vibration.", "Holes, at the zone-boundary point k = (0.5, 0.5, 0): the conductivity mass is 0.73, and α uses ⟨√m⟩² = 0.78. Summed over the polar modes, α is 3.16, and with a mean phonon of 16 meV the length √(ħ/2mω) is 17.6 Å. The polaron is bound by 51.8 meV, and its mass is 1.5. By direction and band, the masses run from about 0.49 to 1.8 or more, so one mass stands for them only roughly. Another valley at a point near k = (0, 0.22, 0.5), 0.14 eV further from the gap, is left out. None of these numbers for the holes counts as a value, since they rest on that soft vibration.", "The lowest vibration at Γ, at 12 cm⁻¹, is too near zero to tell whether the crystal would distort.", "With so narrow a calculated gap, ε∞ and a light band's mass can be far off, and the polarons' values with them."]}, "run_times": {"this_property": ["r²SCAN DFPT Γ-point phonons, permittivity and Born charges with their ground state (11 atoms, 96 k-points, further k-points of its own for the field's response): 2.3 min on 16 vCPUs (Intel Xeon).", "r²SCAN DFPT Γ-point phonons with their ground state (11 atoms, 448 k-points): 2.2 min on 16 vCPUs (Intel Xeon).", "r²SCAN single point with band energies, 2 runs (11 atoms, 96 k-points): 16 s (bands at 197 k-points) and 16 s (bands at 189 k-points) on 16 vCPUs (Intel Xeon).", "r²SCAN single point with band energies, 7 runs (11 atoms, 96 k-points): from 14 s (bands at 1 k-point) to 18 s (bands at 9 k-points) on 4 vCPUs (Intel Xeon), summing to 1.8 min.", "Together these used 88 vCPU-minutes."]}}